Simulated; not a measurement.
{"material": "amorphous Ge₂₃In₁₇Se₆₀", "nominal_atomic_percent": {"Ge": 23.0, "In": 17.0, "Se": 60.0}, "how_its_cells_were_made": "A learned potential (a NEP) cooled 6 melts of about 100 atoms (starting temperature 1200 K) at 0.7 to 6.3 K/ps, under 0.3 GPa, and another, PET-MAD, annealed them. VASP, in r²SCAN+rVV10 without spin, then relaxed each glass's atoms and volume at 0 K. The melts were cooled under a load, which was chosen to bring six trial glasses near their measured densities. So fast a quench leaves more disorder than a real glass has, and the composition may really crystallise or unmix.", "cell": "Number 5 of 6. One cell's values scatter about the glass's.", "atoms_in_the_cell": {"Ge": 22, "In": 16, "Se": 58}, "structure": {"method": "A learned potential's quench, last relaxed in r²SCAN+rVV10 by our DFT code.", "cubic_cell_side_angstrom": 14.027, "positions_angstrom": {"Ge": [[5.84, 1.14, 4.78], [3.51, 12.32, 12.79], [12.23, 11.77, 1.25], [9.65, 12.52, 8.13], [10.12, 5.4, 11.54], [9.58, 11.13, 5.0], [9.21, 5.16, 7.98], [6.05, 13.99, 8.51], [2.4, 12.06, 5.36], [3.39, 8.57, 4.11], [5.31, 7.41, 10.19], [9.71, 12.5, 1.8], [0.35, 1.05, 6.52], [4.57, 0.64, 0.5], [12.92, 4.36, 7.92], [2.6, 2.25, 9.79], [10.73, 5.13, 4.74], [2.04, 7.68, 11.8], [0.37, 10.7, 12.05], [6.35, 7.33, 2.79], [9.11, 1.46, 12.78], [2.43, 5.77, 8.65]], "In": [[13.8, 4.4, 11.49], [5.84, 3.59, 8.75], [11.45, 8.67, 3.47], [5.59, 11.42, 4.56], [9.3, 8.51, 9.8], [2.77, 6.47, 1.05], [9.54, 5.43, 1.48], [5.85, 3.79, 1.71], [0.54, 12.49, 8.54], [12.39, 0.97, 13.86], [2.07, 3.1, 1.19], [10.45, 11.85, 11.85], [6.77, 11.3, 11.05], [13.04, 5.4, 2.31], [12.9, 11.98, 5.06], [7.18, 4.68, 4.96]], "Se": [[12.54, 13.78, 7.35], [2.22, 0.5, 7.96], [0.42, 6.41, 7.8], [8.11, 13.31, 9.92], [0.96, 10.67, 6.7], [6.9, 13.31, 3.47], [10.58, 13.18, 4.15], [6.39, 1.94, 13.92], [3.54, 1.42, 2.52], [11.38, 9.99, 6.02], [12.28, 10.32, 13.2], [3.86, 7.61, 8.31], [11.12, 3.65, 2.91], [3.31, 3.75, 7.76], [2.04, 10.68, 13.7], [7.12, 1.71, 7.1], [3.03, 11.03, 3.34], [10.27, 3.81, 13.31], [12.6, 6.59, 4.84], [8.35, 10.96, 13.05], [10.03, 3.59, 6.38], [6.94, 5.65, 7.34], [10.82, 10.66, 9.54], [4.27, 11.87, 10.61], [0.67, 9.03, 10.37], [11.53, 7.17, 1.11], [0.03, 3.22, 5.87], [7.54, 2.61, 3.51], [13.77, 2.68, 9.61], [13.74, 3.31, 13.97], [7.16, 5.84, 0.63], [4.95, 5.43, 3.79], [0.91, 13.82, 4.5], [9.12, 9.88, 3.04], [13.43, 10.34, 2.83], [9.32, 3.82, 9.91], [10.37, 7.17, 7.84], [5.63, 8.92, 5.13], [4.33, 12.6, 6.55], [4.29, 8.34, 12.16], [5.2, 1.52, 10.24], [8.93, 6.52, 4.1], [6.02, 5.3, 10.81], [11.22, 0.34, 11.58], [12.22, 6.34, 11.09], [1.49, 5.06, 2.95], [5.14, 12.37, 0.49], [6.78, 9.21, 9.31], [0.76, 7.39, 13.73], [13.97, 13.36, 0.98], [3.86, 4.45, 13.9], [2.28, 5.38, 11.06], [7.97, 11.28, 6.71], [2.78, 0.57, 12.91], [0.34, 12.82, 11.05], [10.07, 1.0, 1.06], [8.93, 7.37, 12.07], [4.33, 8.42, 1.7]]}}, "density": {"method": "The volume that VASP's r²SCAN+rVV10 gave after the learned potential's quench.", "known_error": "It was about 4% under the measured density in 32 chalcogenide glasses and films.", "g_per_cm3": 4.82}, "thermal_conductivity": {"method": "Calculated by the harmonic theory of Allen and Feldman, in r²SCAN+rVV10 without spin, by our plane-wave PAW DFT code. That relaxed the cell's atoms again at its volume, to 0.003 eV/Å, and found its force constants by perturbation theory, at 300 eV and Γ. They were interpolated to 4×4×4 wavevectors, with the long-ranged forces of the Born charges. A mode's diffusivity sums its couplings to the others by the heat flux, and we gave that sum's delta function a Gaussian's standard deviation of 0.43 meV, which is four spacings of the lower half of the modes. The modes have Bose–Einstein statistics, and the structure is frozen at every temperature. Anharmonicity, the long free paths of sound waves, any electrons' heat and a film's interfaces are left out.", "known_error": "It usually reads low, and it failed its check on changes. For about 35 chalcogenide glasses and films at room temperature, it gave a median of about 0.75 of the measured value, and 0.6 to 1.15 for eight in ten. Most bulk selenides read about 0.7, as did Ge₂Sb₂Te₅, the best-measured film, while one laboratory's films and two Te-rich glasses mostly read high. It followed the changes among bulk Ge–Ga–Se glasses, but among like tellurides it did worse than assuming none. Other temperatures are unchecked, and many such glasses soften or crystallise below 600 K.", "at_300_k_w_per_m_k": 0.182, "along_x_y_and_z_at_300_k_w_per_m_k": [0.19, 0.189, 0.166], "by_temperature_w_per_m_k": {"100 K": 0.161, "150 K": 0.173, "200 K": 0.178, "250 K": 0.18, "300 K": 0.182, "400 K": 0.183, "500 K": 0.184, "600 K": 0.184}}, "dielectric_response": {"method": "Perturbation theory in r²SCAN+rVV10 by our DFT code, on one shifted k-point, with the ions' part from the harmonic modes at Γ. One soft mode can dominate that part in a cell.", "known_error": "These weren't checked against measurements, and defect levels in a quenched cell's gap can inflate them. In 99 chalcogenide cells the electronic constant was a median 6% above that of a method in VASP, and the static one 9%.", "electronic_dielectric_constant": 7.51, "static_dielectric_constant": 14.9, "mean_born_charges_e": {"Ge": 2.36, "In": 2.9, "Se": -1.7}}, "notes_on_the_results": {"remarks": ["3 of the 6 melts showed Bragg peaks at first, and ended amorphous only when cooled again, faster."]}, "run_times": ["r²SCAN+rVV10 relaxation, perturbation theory with a field and Allen–Feldman sums in our DFT code (96 atoms): 905 s on 16 vCPUs (AMD EPYC)."]}